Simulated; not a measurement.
{"formula": "MnRhIr6", "space_group": "P4/mmm", "property": "Mössbauer parameters", "of": {"nucleus": "193Ir"}, "method": {"name": "r²SCAN", "program": "dft", "known_error": "These runs use the DFT code's usual PAW data, as the ground state did."}, "notes": ["The hyperfine field rests on the calculated magnetic order, leaves out its orbital and dipolar parts, which can be as large, and isn't given as a value. It has hardly been tested at this nucleus, and may be several times off.", "Spin–orbit coupling is left out, which can move the gradients at and beside Ir. In our tests it moved some heavy elements' by next to nothing, and Bi's in Bi₂Se₃ by over half.", "The gradients are those of the magnetic state, whose order, uneven filling of the orbitals or slight distortion can give a site a gradient or an asymmetry that the structure's symmetry forbids.", "The line was fitted to shifts from −2.26 to +0.26 mm/s, so one outside that range may be further off.", "The remaining notes are on the crystal's structure and ground state.", "r²SCAN can give a metal moments that are too large, or that the real one lacks, and can choose the wrong order."], "caution": "Some of these results are doubtful; see the notes after them.", "values": {"sites": {"Ir1": {"isomer_shift_mm_per_s": 0.36, "quadrupole_splitting_mm_per_s": -1.33, "Vzz_1e21_V_per_m2": -8.61, "asymmetry": 0, "Vzz_axis": "along c", "contact_hyperfine_field_T": null}, "Ir2": {"isomer_shift_mm_per_s": 0.26, "quadrupole_splitting_mm_per_s": -0.29, "Vzz_1e21_V_per_m2": -1.86, "asymmetry": 0, "Vzz_axis": "along c", "contact_hyperfine_field_T": null}, "Ir3": {"isomer_shift_mm_per_s": 0.35, "quadrupole_splitting_mm_per_s": -0.81, "Vzz_1e21_V_per_m2": -5.22, "asymmetry": 0.05, "Vzz_axis": "at right angles to c", "contact_hyperfine_field_T": null}}, "mean_isomer_shift_mm_per_s": 0.34}, "structure": {"cell": {"a": 3.826, "c": 7.654}, "sites": [["Mn", "1a", 0, 0, 0], ["Rh", "1b", 0, 0, 0.5], ["Ir", "1c", 0.5, 0.5, 0], ["Ir", "1d", 0.5, 0.5, 0.5], ["Ir", "4i", 0, 0.5, 0.2496]], "relaxed_in": "r²SCAN", "starting_structure": "a calculated one from the Alexandria database"}, "ground_state": {"method": "r²SCAN", "program": "dft", "energy_above_hull_meV_per_atom": 30, "magnetic_order": "antiferromagnetic"}, "notes_on_the_results": {"notes": ["The parameters are for atoms at rest. Velocities are for the γ ray of 73 keV. The splitting has the sign of eQVzz, for the ground level's tabulated quadrupole moment Q of +751 mb (Stone, IAEA, INDC(NDS)-0833, 2021). A site's number counts its element's sites in the structure's order.", "At Ir1 the calculation gives a contact hyperfine field of size 55.6 T.", "At Ir2 the calculation gives a contact hyperfine field of zero.", "At Ir3, a coarser mesh of k-points changes the quadrupole splitting by 0.04 mm/s.", "At Ir3 the calculation gives a contact hyperfine field of size 38.9 T.", "By Löwdin's projections in the DFT code, Ir1's d orbitals hold 7.92 electrons, and dxy + dx²−y² − (dxz + dyz)/2 − dz² is +0.06, with z along the axis of Vzz; Ir2's d orbitals hold 7.89 electrons, and dxy + dx²−y² − (dxz + dyz)/2 − dz² is +0.01, with z along the axis of Vzz; Ir3's d orbitals hold 7.89 electrons, and dxy + dx²−y² − (dxz + dyz)/2 − dz² is +0.03, with z along the axis of Vzz. These counts move charge from anions to cations, so they compare only between sites with like neighbours, and to about 0.03 electron. A positive imbalance makes Vzz more positive, but uneven p orbitals, which aren't counted, often outweigh it.", "The isomer shift is against Ir metal, from the density at the nucleus by a straight line that is fitted to the measured shifts of 7 sites. So few sites make the known error itself unsure, and five of them are complex ions, which we calculated in salts of our own choice."]}, "run_times": {"this_property": ["r²SCAN single point with electric field gradients (16 atoms, 864 k-points, spin-polarised): 56 s on 16 vCPUs (Intel Xeon).", "r²SCAN single point with electric field gradients on a coarser k-mesh as a check (16 atoms, 392 k-points, spin-polarised): 3.4 min on 4 vCPUs (Intel Xeon).", "r²SCAN single point (16 atoms, 392 k-points, spin-polarised): 37 s on 16 vCPUs (AMD EPYC).", "Together these used 38 vCPU-minutes."]}}